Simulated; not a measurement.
{"formula": "Sc2TaPd9", "space_group": "P4/mmm", "property": "electric field gradients and quadrupole couplings", "method": {"name": "r²SCAN", "program": "our DFT code", "known_error": "In our tests on 74 crystals, 83 quadrupole couplings of various elements lay typically 10% from the measured ones, and within 25% four times in five, though small ones can be far off."}, "notes": ["The gradients are for atoms at rest. Vzz is the tensor's principal value of largest size. A coupling is the size of eQVzz/h, for the isotope's tabulated quadrupole moment Q (Stone, IAEA, INDC(NDS)-0833, 2021). A site's number counts its element's sites in the structure's order.", "Spin–orbit coupling is left out, which can move the gradients at and beside Ta. In our tests it moved some heavy elements' by next to nothing, and Bi's in Bi₂Se₃ by over half."], "caution": "Some of these results are doubtful; see the notes after them.", "structure": {"cell": {"a": 3.953, "c": 11.902}, "sites": [["Sc", "2g", 0, 0, 0.3377], ["Ta", "1a", 0, 0, 0], ["Pd", "1c", 0.5, 0.5, 0], ["Pd", "2e", 0, 0.5, 0.5], ["Pd", "2h", 0.5, 0.5, 0.3296], ["Pd", "4i", 0, 0.5, 0.1595]], "relaxed_in": "r²SCAN", "starting_structure": "a calculated one from the Alexandria database"}, "values": {"sites": {"Sc": {"Vzz_1e21_V_per_m2": 0.27, "asymmetry": 0.0, "Vzz_axis": "along c", "isotope": "45Sc", "quadrupole_coupling_size_MHz": 1.42, "highest_NQR_line_MHz": 0.303}, "Ta": {"Vzz_1e21_V_per_m2": -4.09, "asymmetry": 0.0, "isotope": "181Ta", "quadrupole_coupling_size_MHz": 313, "highest_NQR_line_MHz": 67.2}, "Pd1": {"Vzz_1e21_V_per_m2": -9.11, "asymmetry": 0.0, "isotope": "105Pd", "quadrupole_coupling_size_MHz": 145, "highest_NQR_line_MHz": 43.6}, "Pd2": {"Vzz_1e21_V_per_m2": -10.0, "asymmetry": 0.02, "isotope": "105Pd", "quadrupole_coupling_size_MHz": 160, "highest_NQR_line_MHz": 48.0}, "Pd3": {"Vzz_1e21_V_per_m2": -9.08, "asymmetry": 0.0, "isotope": "105Pd", "quadrupole_coupling_size_MHz": 145, "highest_NQR_line_MHz": 43.5}, "Pd4": {"Vzz_1e21_V_per_m2": -8.18, "asymmetry": 0.1, "isotope": "105Pd", "quadrupole_coupling_size_MHz": 131, "highest_NQR_line_MHz": 39.1}}}, "ground_state": {"method": "r²SCAN", "program": "our DFT code", "energy_above_hull_meV_per_atom": 0, "magnetic_order": "none"}, "notes_on_the_results": {"notes": ["The gradient at Pd1, Pd2, Pd3 and Pd4 is what is left of large parts that cancel. In our repeats of gradients over 0.3 × 10²¹ V/m² that passed our other checks, our DFT code's and VASP's sizes differed by over a quarter at 3 of 36 sites of Pd and 12 of 55 of Pt.", "At Ta, Pd1, Pd2, Pd3 and Pd4, a coarser mesh of k-points may change the gradient by up to a quarter, or by 0.04 × 10²¹ V/m² where it is small."]}, "run_times": {"this_property": ["Our DFT code, r²SCAN single point with electric field gradients (12 atoms, 1,014 k-points): 11 s on 16 vCPUs (AMD EPYC).", "Our DFT code, r²SCAN single point with electric field gradients (12 atoms, 486 k-points): 23 s on 4 vCPUs (AMD EPYC).", "Together these used 4.5 vCPU-minutes."]}}